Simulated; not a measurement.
{"formula": "MnAlCm3S7", "space_group": "P6_3", "property": "band gap", "method": {"name": "HSE06, without phonons or spin–orbit coupling, but for the values that name the coupling", "program": "dft", "known_error": "We have no test on such magnets, and in our tests on four magnetic dioxides of actinides HSE06 missed the measured gap by 0.3 eV on average."}, "notes": ["Whether the gap is direct is judged in the zone of the magnetic cell, which is twice as large as the crystal's primitive cell and folds its bands.", "Excitations within a partly filled d shell can absorb light far below this gap.", "That is with the moments along c, and is only an estimate, since a magnet's band edges may be other states in the two methods.", "The remaining notes are on the crystal's structure and ground state.", "Nearly all the compounds of Cm from which the hull is built are copies of like elements' compounds, so a missing competing phase is likelier than usual.", "r²SCAN can choose the wrong magnetic order, or give one to a crystal that really has none."], "structure": {"cell": {"a": 9.846, "c": 6.174}, "sites": [["Mn", "2a", 0, 0, 0], ["Al", "2b", "1/3", "2/3", 0.108], ["Cm", "6c", 0.1508, 0.3785, 0.6855], ["S", "2b", "1/3", "2/3", 0.4693], ["S", "6c", 0.0949, 0.5732, 0.9577], ["S", "6c", 0.1, 0.2392, 0.2637]], "relaxed_in": "r²SCAN", "starting_structure": "a guess, made by putting other elements into another crystal's structure, with its cell estimated from like compounds, by learned potentials and a fit to DFT's volumes"}, "values": {"band_gap_eV": 2.88, "gap_type": "indirect", "least_direct_gap_eV": 2.94, "band_gap_with_spin_orbit_eV": 2.86}, "ground_state": {"method": "r²SCAN", "program": "dft", "energy_above_hull_meV_per_atom": 0, "band_gap_eV": 1.83, "band_gap_with_spin_orbit_eV": 1.81, "magnetic_order": "antiferromagnetic"}, "notes_on_the_results": {"notes": ["The gap with spin–orbit coupling is HSE06's, less the 0.02 eV that the coupling takes from the gap in r²SCAN on this structure."]}, "run_times": {"this_property": ["HSE06 single point with band energies (48 atoms, 6 k-points, bands at 9 k-points, spin-polarised): 44 min on 32 vCPUs (Intel Xeon)."]}}